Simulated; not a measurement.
{"formula": "Ca2LaCu2GaO7", "space_group": "Ima2", "property": "magnetic ordering temperature, exchange couplings and magnons", "method": {"name": "r²SCAN linear response, with a classical Monte Carlo", "program": "The DFT code and UppASD 6.0.2"}, "notes": ["These values belong to the calculated collinear order, which may well not be the real one, and another order would have others.", "The spins are turned slightly, with all the electrons free to relax, and the energy is mapped on E = −Σ J e·e over pairs of unit vectors, so a positive J favours parallel spins.", "The response leaves out the U with which the crystal was relaxed.", "The Curie–Weiss temperature is much rougher than an ordering temperature, and can have the wrong sign where couplings compete.", "A coupling's neighbours are the number of such pairs that an atom of its first site has, on average.", "With the same couplings, quantum spins S would have mean-field and Curie–Weiss temperatures (S + 1)/S times as large as these classical ones.", "The remaining notes are on the crystal's structure and ground state.", "In our tests on ten oxides and oxychlorides of divalent Cu, the gap in r²SCAN with a U missed measured ones by 0.4 eV on average, and was from 1.0 too narrow to 0.4 too wide.", "r²SCAN+U can choose the wrong magnetic order, or give one to a crystal that really has none."], "caution": "Some of these results are doubtful; see the notes after them.", "structure": {"cell": {"a": 22.052, "b": 5.575, "c": 5.425}, "sites": [["Ca", "8c", 0.1545, 0.0392, 0], ["La", "4a", 0, 0, 0.0233], ["Cu", "8c", 0.0831, 0.5036, 0.022], ["Ga", "4b", 0.25, 0.5724, 0.9831], ["O", "4b", 0.25, 0.6191, 0.6341], ["O", "8c", 0.0707, 0.2423, 0.268], ["O", "8c", 0.0752, 0.7423, 0.2807], ["O", "8c", 0.1798, 0.07, 0.5754]], "relaxed_in": "r²SCAN+U (U = 3 eV on Cu)", "starting_structure": "a calculated one from the Alexandria database"}, "values": {"neel_temperature_K": 217, "mean_field_temperature_K": 383, "curie_weiss_temperature_K": -317, "model_keeps_the_order": true, "magnon_bandwidth_meV": 394, "fastest_magnon_speed_km_per_s": 130, "mean_spins_with_what_they_induce_μB": {"Cu": 0.66}, "chief_couplings": [{"pair": "Cu–Cu", "distance_Å": 3.66, "neighbours": 1, "spins": "opposed", "J_meV": -1.7}, {"pair": "Cu–Cu", "distance_Å": 3.86, "neighbours": 2, "spins": "opposed", "J_meV": -24.4}, {"pair": "Cu–Cu", "distance_Å": 3.92, "neighbours": 2, "spins": "opposed", "J_meV": -15.6}, {"pair": "Cu–Cu", "distance_Å": 5.43, "neighbours": 2, "spins": "parallel", "J_meV": 4.1}, {"pair": "Cu–Cu", "distance_Å": 5.57, "neighbours": 2, "spins": "parallel", "J_meV": 5.5}, {"pair": "Cu–Cu", "distance_Å": 7.78, "neighbours": 4, "spins": "parallel", "J_meV": -3.8}, {"pair": "Cu–Cu", "distance_Å": 8.75, "neighbours": 2, "spins": "opposed", "J_meV": -1.4}, {"pair": "Cu–Cu", "distance_Å": 11.45, "neighbours": 2, "spins": "opposed", "J_meV": -0.06}, {"pair": "Cu–Cu", "distance_Å": 11.45, "neighbours": 2, "spins": "opposed", "J_meV": 0.0}]}, "ground_state": {"method": "r²SCAN+U", "program": "dft", "energy_above_hull_meV_per_atom": 48, "magnetic_order": "antiferromagnetic"}, "notes_on_the_results": {"notes": ["In this calculation it is an insulator.", "All of one atom's couplings add up to: Cu +98.7 meV. In such a sum each counts as positive where it favours this order. The model fades them out between 7 and 14 Å, and each sum is of the faded ones, though the chief couplings are given whole. In the model, parallel spins lie 90 meV per spin above this order, with the structure held.", "Cooled in UppASD, the model ends in another collinear order, 0.07 meV per spin below this order. That gain is only 0.1% of the cooled state's energy. In that state the Cu–Cu pairs at 7.36 Å that are parallel in this order have a mean cosine of −1.00, and the Cu–Cu pairs at 8.34 Å that are opposed in this order have a mean cosine of +1.00. It differs only in how its layers are stacked, so it counts as the same.", "In one direction its order has next to no stiffness, since its layers or chains are hardly coupled or since couplings cancel, and a lone layer or chain of such spins never quite orders. So the Monte Carlo's figure is only an estimate: the temperature at which the order spreads across the finite sample that was simulated, or across one of its layers. Whether and where the real crystal orders would depend on its anisotropy and on quantum fluctuations, which are left out.", "The magnons are from linear spin-wave theory without anisotropy. The long waves' speed in the slowest direction couldn't be settled.", "The response is on a k-mesh of 72 points, with a smearing of 0.05 eV.", "On Cu, r²SCAN's magnons are probably too high, as Sr₂CuO₂Cl₂'s are by nearly half.", "The remaining notes are on the crystal's structure and ground state.", "Another structure of this formula, one from the Materials Project in space group P1, lies 8 meV per atom below the crystal."]}, "run_times": {"this_property": ["r²SCAN single point (26 atoms, 48 k-points, spin-polarised, light settings): 48 s on 16 vCPUs (Intel Xeon).", "r²SCAN single point with exchange couplings (26 atoms, 72 k-points, spin-polarised): 9.4 min on 16 vCPUs (Intel Xeon).", "UppASD, classical Heisenberg Monte Carlo temperature scan with the model's ground state and spin waves (4 spins and 280 couplings per cell, supercells of some thousands of spins): 5.2 min on 2 vCPUs (AMD EPYC).", "Together these used 2.9 vCPU-hours."]}}